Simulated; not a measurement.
{"formula": "Be4Te3Se", "space_group": "P-4m2", "property": "lattice thermal conductivity", "of": {"temperature_K": 300}, "method": {"name": "the phonons' Boltzmann equation with three-phonon, four-phonon and isotope scattering, and wave-like tunnelling between branches, on forces from r²SCAN", "program": "The DFT code, phono3py 4.13 and FourPhonon 1.3, with our own scripts for the force constants", "known_error": "In our test of r²SCAN near 300 K on 44 crystals that are bonded in three dimensions, it lay typically 13% above single crystals' measured values and 50% above polycrystals', and one in ten was off by a factor of 2."}, "notes": ["Te and Se are ordered here on sites with like surroundings, over which a real sample may mix them at random. The conductivity is the ordered model's. Scattering by disorder is left out, so the disordered alloy's may be several times lower, above all where it mixes unlike masses.", "The conductivity is a mean over directions, for the perfect lattice as it is at 0 K, whether or not that survives to this temperature.", "The force constants were fitted to the forces in 140 randomly displaced supercells, with Born charges found by perturbation theory with r²SCAN.", "The strongest bonds set the cubic forces' share, which says little of a loosely held atom.", "The carriers' medians are weighted by the heat that each mode carries, and that of the free path needn't be the product of the other two. These medians follow whichever modes still carry the heat, so more scattering can raise them.", "Branches are counted from the lowest at each wavevector.", "The phonons' mesh has 1,445 wavevectors, and a listed mode's share of the heat is that of all its equivalent wavevectors together. The modes nearest Γ also stand for the longer waves that the mesh misses, so their shares, and those of the lowest frequencies, depend on the mesh.", "The grains' walls are taken to scatter every phonon. The values by axis within one grain have the bulk crystal's tunnelling.", "An element's sites are numbered in the order in which the structure lists them.", "Wavevectors q are in the reciprocal axes of the conventional cell.", "The values leave out spin–orbit coupling.", "The remaining notes are on the crystal's structure and ground state.", "The gap in r²SCAN is typically 20 to 30% too narrow, by our tests.", "With spin–orbit coupling a gap in r²SCAN is usually too narrow, so it needn't be nearer the real one than the gap without."], "structure": {"cell": {"a": 3.92, "c": 11.049}, "sites": [["Be", "2g", 0, 0.5, 0.13], ["Be", "2g", 0, 0.5, 0.6103], ["Te", "1a", 0, 0, 0], ["Te", "2f", 0.5, 0.5, 0.2595], ["Se", "1d", 0, 0, 0.5]], "relaxed_in": "r²SCAN", "starting_structure": "a calculated one, made by putting other elements into a structure from the Materials Project or the Crystallography Open Database and relaxing it with the learned potential PET-OMat"}, "values": {"conductivity_W_per_m_K": 40, "conductivity_by_axis_W_per_m_K": {"a": 44, "b": 44, "c": 30}, "isotopically_pure_conductivity_W_per_m_K": 55, "conductivity_in_100_nm_grains_W_per_m_K": 16, "conductivity_by_axis_within_one_100_nm_grain_W_per_m_K": {"a": 19, "b": 19, "c": 11}, "frequency_below_which_heat_is_carried_in_100_nm_grains_cm-1": {"50%": 93, "90%": 141}, "percent_of_heat_by_the_lowest_three_branches_in_100_nm_grains": 40, "lattice_thermal_diffusivity_mm2_per_s": 25, "isochoric_heat_capacity_MJ_per_m3_K": 1.61, "heat_carriers": {"median_free_path_nm": 120, "median_speed_km_per_s": 2.3, "median_lifetime_ps": 51, "percent_of_heat_capacity_that_carries_half_the_heat": 4.5}, "frequency_below_which_heat_is_carried_cm-1": {"50%": 75, "90%": 127}, "percent_of_heat_by_frequency_cm-1": {"0 to 20": 4, "20 to 40": 19, "40 to 60": 13, "60 to 80": 18, "80 to 100": 20, "100 to 120": 13, "120 to 140": 8, "140 to 160": 4, "over 160": 2}, "percent_of_heat_by_branch": {"1": 25, "2": 15, "3": 18, "4": 8, "5": 9, "6": 7, "7 to 24": 19}, "modes_that_carry_the_most_heat": [{"branch": 1, "at": "q = (1/17, 0, 0)", "equivalent_wavevectors": 4, "frequency_cm-1": 13, "speed_km_per_s": 2.6, "lifetime_ps": 1400, "percent_of_heat": 2.6}, {"branch": 1, "at": "q = (1/17, 1/17, 1/5)", "equivalent_wavevectors": 8, "frequency_cm-1": 24, "speed_km_per_s": 2.5, "lifetime_ps": 670, "percent_of_heat": 2.1}, {"branch": 3, "at": "q = (1/17, 0, 0)", "equivalent_wavevectors": 4, "frequency_cm-1": 26, "speed_km_per_s": 5.1, "lifetime_ps": 280, "percent_of_heat": 2.0}, {"branch": 1, "at": "q = (1/17, 0, 1/5)", "equivalent_wavevectors": 8, "frequency_cm-1": 22, "speed_km_per_s": 2.7, "lifetime_ps": 420, "percent_of_heat": 1.8}, {"branch": 3, "at": "q = (1/17, 1/17, 0)", "equivalent_wavevectors": 4, "frequency_cm-1": 33, "speed_km_per_s": 4.6, "lifetime_ps": 300, "percent_of_heat": 1.6}, {"branch": 1, "at": "q = (2/17, 1/17, 1/5)", "equivalent_wavevectors": 16, "frequency_cm-1": 34, "speed_km_per_s": 2.8, "lifetime_ps": 210, "percent_of_heat": 1.4}, {"branch": 3, "at": "q = (0, 0, 1/5)", "equivalent_wavevectors": 2, "frequency_cm-1": 28, "speed_km_per_s": 4.6, "lifetime_ps": 360, "percent_of_heat": 1.4}, {"branch": 2, "at": "q = (1/17, 0, 1/5)", "equivalent_wavevectors": 8, "frequency_cm-1": 24, "speed_km_per_s": 3.0, "lifetime_ps": 280, "percent_of_heat": 1.4}], "heat_capacity_weighted_anharmonic_linewidth_percent_of_frequency": 0.35, "cubic_forces_at_classical_thermal_displacements_percent_of_harmonic": 16, "four_phonon_percent_of_heat_carrying_phonons_scattering": 6, "tunnelling_percent_of_conductivity": 0}, "ground_state": {"method": "r²SCAN", "program": "dft", "energy_above_hull_meV_per_atom": 28, "magnetic_order": "none"}, "notes_on_the_results": {"notes": ["The conductivity would be 8% higher without four-phonon scattering, and 5% lower in the relaxation-time approximation.", "Our own correction for the longest sound waves, which phono3py's mesh samples poorly, gives 7% of the conductivity.", "By the fitted force constants, the lowest optical mode at Γ is 80 cm⁻¹, moving the atoms mostly perpendicular to c, with 94% of its kinetic energy on Te (93% on Te2); and the lowest mode of the waves that double the cell, at Z, is 47 cm⁻¹, moving the atoms mostly perpendicular to c, with 94% of its kinetic energy on Te (49% on Te1 and 44% on Te2).", "A separate calculation of its harmonic spectrum, by frozen waves, found no imaginary mode at its own wavevectors."]}, "run_times": {"this_property": ["Drawing of randomly displaced supercells: 1 s on 4 vCPUs (Intel Xeon).", "r²SCAN single point, 76 runs: from 8 s (40 atoms, 2×2×2 k-mesh) to 21 s (32 atoms, 15 k-points) on 16 vCPUs, summing to 14 min.", "r²SCAN single point, 68 runs: from 14 s (24 atoms, 12 k-points) to 32 s (32 atoms, 12 k-points) on 4 vCPUs (AMD EPYC), summing to 26 min.", "r²SCAN DFPT permittivity and Born charges with their ground state (8 atoms, 100 k-points, further k-points of its own for the field's response): 52 s on 4 vCPUs (AMD EPYC).", "phono3py and FourPhonon, phonon Boltzmann transport with three-phonon scattering and randomly sampled four-phonon processes, after a fit of force constants to given forces (8 atoms, 1,445 three-phonon q-points): 3.8 min on 16 vCPUs (Intel Xeon).", "Together these used 6.6 vCPU-hours."]}}